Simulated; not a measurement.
{"formula": "Rb2CaP2O6", "space_group": "R-3m", "property": "lattice thermal conductivity", "of": {"temperature_K": 300}, "method": {"name": "the phonons' Boltzmann equation with three-phonon, four-phonon and isotope scattering, and wave-like tunnelling between branches, on forces from r²SCAN", "program": "The DFT code, phono3py 4.13 and FourPhonon 1.3, with our own scripts for the force constants", "known_error": "In our test of r²SCAN near 300 K on 44 crystals that are bonded in three dimensions, it lay typically 13% above single crystals' measured values and 50% above polycrystals', and one in ten was off by a factor of 2."}, "notes": ["The crystal is taken as perfectly ordered, and any mixing of its elements on one kind of site, as in a solid solution, would usually lower the conductivity, and greatly if their masses differ widely.", "The conductivity is a mean over directions, for the perfect lattice as it is at 0 K, whether or not that survives to this temperature.", "The force constants were fitted to the forces in 92 randomly displaced supercells, with Born charges found by perturbation theory with r²SCAN.", "The strongest bonds set the cubic forces' share, which says little of a loosely held atom.", "The carriers' medians are weighted by the heat that each mode carries, and that of the free path needn't be the product of the other two. These medians follow whichever modes still carry the heat, so more scattering can raise them.", "Branches are counted from the lowest at each wavevector.", "The phonons' mesh has 729 wavevectors, and a listed mode's share of the heat is that of all its equivalent wavevectors together. The modes nearest Γ also stand for the longer waves that the mesh misses, so their shares, and those of the lowest frequencies, depend on the mesh. The four-phonon rates are sampled at random, so the lifetime and share of a mode that is scattered mostly that way can be far off.", "Tunnelling between branches is in the conductivity, and is left out of the shares of the heat and of the medians.", "Wavevectors q are in the reciprocal axes of the conventional cell.", "The remaining notes are on the crystal's structure and ground state.", "The gap in r²SCAN is typically 20 to 30% too narrow, by our tests."], "structure": {"cell": {"a": 5.883, "c": 17.136}, "sites": [["Rb", "6c", 0, 0, 0.2281], ["Ca", "3a", 0, 0, 0], ["P", "6c", 0, 0, 0.4362], ["O", "18h", 0.1445, 0.8555, 0.5889]], "relaxed_in": "r²SCAN", "starting_structure": "a calculated one from the Alexandria database"}, "values": {"conductivity_W_per_m_K": 2.3, "conductivity_by_axis_W_per_m_K": {"a": 2.5, "b": 2.5, "c": 1.9}, "isotopically_pure_conductivity_W_per_m_K": 2.3, "conductivity_in_100_nm_grains_W_per_m_K": 2.0, "conductivity_by_axis_within_one_100_nm_grain_W_per_m_K": {"a": 2.1, "b": 2.1, "c": 1.7}, "frequency_below_which_heat_is_carried_in_100_nm_grains_cm-1": {"50%": 89, "90%": 301}, "percent_of_heat_by_the_lowest_three_branches_in_100_nm_grains": 35, "lattice_thermal_diffusivity_mm2_per_s": 1.2, "isochoric_heat_capacity_MJ_per_m3_K": 1.96, "heat_carriers": {"median_free_path_nm": 5.7, "median_speed_km_per_s": 2.3, "median_lifetime_ps": 3.0, "percent_of_heat_capacity_that_carries_half_the_heat": 3.7}, "frequency_below_which_heat_is_carried_cm-1": {"50%": 83, "90%": 283}, "percent_of_heat_by_frequency_cm-1": {"0 to 100": 63, "100 to 200": 16, "200 to 300": 12, "300 to 400": 2, "400 to 500": 1, "500 to 600": 5, "over 600": 1}, "percent_of_heat_by_branch": {"1": 11, "2": 15, "3": 15, "4": 6, "5": 6, "6": 10, "7 to 33": 36}, "modes_that_carry_the_most_heat": [{"branch": 3, "at": "q = (1/9, 0, 0)", "equivalent_wavevectors": 6, "frequency_cm-1": 44, "speed_km_per_s": 5.6, "lifetime_ps": 9.2, "percent_of_heat": 5.1}, {"branch": 2, "at": "q = (1/9, 0, 0)", "equivalent_wavevectors": 6, "frequency_cm-1": 26, "speed_km_per_s": 3.6, "lifetime_ps": 19, "percent_of_heat": 4.4}, {"branch": 3, "at": "q = (0, 0, 1/3)", "equivalent_wavevectors": 2, "frequency_cm-1": 34, "speed_km_per_s": 4.8, "lifetime_ps": 16, "percent_of_heat": 2.1}, {"branch": 1, "at": "q = (1/9, 0, 0)", "equivalent_wavevectors": 6, "frequency_cm-1": 21, "speed_km_per_s": 3.0, "lifetime_ps": 12, "percent_of_heat": 2.0}, {"branch": 2, "at": "q = (0, 1/9, 1/3)", "equivalent_wavevectors": 6, "frequency_cm-1": 29, "speed_km_per_s": 2.8, "lifetime_ps": 16, "percent_of_heat": 1.9}, {"branch": 3, "at": "q = (0, 1/9, 1/3)", "equivalent_wavevectors": 6, "frequency_cm-1": 54, "speed_km_per_s": 4.6, "lifetime_ps": 6.0, "percent_of_heat": 1.9}, {"branch": 1, "at": "q = (1/9, 0, 1/3)", "equivalent_wavevectors": 6, "frequency_cm-1": 31, "speed_km_per_s": 2.8, "lifetime_ps": 15, "percent_of_heat": 1.8}, {"branch": 2, "at": "q = (1/9, 0, 1/3)", "equivalent_wavevectors": 6, "frequency_cm-1": 36, "speed_km_per_s": 3.5, "lifetime_ps": 8.8, "percent_of_heat": 1.7}], "heat_capacity_weighted_anharmonic_linewidth_percent_of_frequency": 2.8, "cubic_forces_at_classical_thermal_displacements_percent_of_harmonic": 15, "four_phonon_percent_of_heat_carrying_phonons_scattering": 24, "tunnelling_percent_of_conductivity": 10}, "ground_state": {"method": "r²SCAN", "program": "dft", "energy_above_hull_meV_per_atom": 0, "magnetic_order": "none"}, "notes_on_the_results": {"notes": ["The conductivity would be 36% higher without four-phonon scattering, and 1% lower in the relaxation-time approximation.", "Our own correction for the longest sound waves, which phono3py's mesh samples poorly, gives 9% of the conductivity.", "The grains' walls are taken to scatter every phonon. The conductivity in grains includes 0.22 W/(m K) of tunnelling, which was calculated again with the walls' scattering added to the modes' widths. The values by axis within one grain include tunnelling.", "Tunnelling isn't calculated again for the mean values without four-phonon scattering and with one isotope of each element, but is held at 0.22 W/(m K).", "By the fitted force constants, the lowest optical mode at Γ is 55 cm⁻¹, with 54% of its kinetic energy on O and 36% on Rb; and the lowest mode of the waves that double the cell, at q = (1/2, 0, 1/2), is 55 cm⁻¹, moving the atoms mostly along c, with 98% of its kinetic energy on Rb. A mode can be low because its atoms are heavy, so these shares needn't show which atom is held most loosely.", "A separate calculation of its harmonic spectrum, by frozen waves, found no imaginary mode at its own wavevectors."]}, "run_times": {"this_property": ["Drawing of randomly displaced supercells: 2 s on 4 vCPUs (Intel Xeon).", "r²SCAN single point, 54 runs: from 12 s (33 atoms, 2×2×2 k-mesh) to 49 s (44 atoms, 2×2×2 k-mesh) on 4 vCPUs (Intel Xeon), summing to 21 min.", "r²SCAN single point, 42 runs (55 atoms): from 4 s to 39 s (both of those: 6 k-points) on 16 vCPUs, summing to 6.8 min.", "r²SCAN DFPT permittivity and Born charges with their ground state (11 atoms, 4×4×4 k-mesh, further k-points of its own for the field's response): 12 s on 16 vCPUs (Intel Xeon).", "phono3py and FourPhonon, phonon Boltzmann transport with three-phonon scattering and randomly sampled four-phonon processes, after a fit of force constants to given forces (11 atoms, 729 three-phonon q-points): 2.8 min on 16 vCPUs (AMD EPYC).", "Together these used 4.0 vCPU-hours."]}}